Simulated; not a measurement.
{"guest": "B", "face": "TaSi₂(10-12)", "about": "B in place of Si, from the face inwards. That bears on whether it gathers at the face of a growing film of TaSi2, or is buried in it. The face was cut from the crystal with a = 4.80, c = 6.59 Å, with Si outermost.", "method": "Plane-wave PAW DFT in VASP 6.6.1, with its usual datasets at 450 eV. rev-vdW-DF2 made the structures, from the proposals of the learned potential PET-MAD. RPBE, BEEF-vdW and r²SCAN+rVV10 are single points on those, with all lengths scaled to each one's own lattice. The face is an ideal one, in a small cell with no other defect, and energies are electronic unless they say otherwise. The slab is Ta24Si52, 10.2 Å thick with its lowest 24 atoms held, in a cell of 1.02 nm² by 23.9 Å. Its k-mesh is 2×2 shifted for structures and 4×3 shifted for energies, which are extrapolated from a Gaussian smearing of 0.2 eV, and have a dipole correction. The slab's runs have no spin, and each state was tested for a magnet from one start in rev-vdW-DF2. As the clean slab relaxed, an atom moved by 0.37 Å from the ideal cut. Against rev-vdW-DF2's, lengths are +0.6% in RPBE, +0.0% in BEEF-vdW, -0.5% in r²SCAN+rVV10. The guest is counted from BH3 less 3/2 H2, in the gas, and the atom that it replaces from solid Si, which needn't be in equilibrium with this compound.", "search": "One Si atom was replaced in each of 4 of its planes. At each site, PET-MAD relaxed 32 starts up to 1.5 Å off the site, and DFT the lowest one or two that stayed within 2.4 Å of it and left the other atoms on theirs. Any structure in which whole planes of the film had slid was set aside, even if lower, since these values are for the unfaulted film. The guest may be lower between the atoms, on top of the face, or where a neighbour has filled the site, none of which is sought here, and nor is any barrier.", "known_errors": ["Our check against measurements, mostly quoted ones, had only lone atoms in pure metals, with no halogen and only two on a lattice site. It added the interstitials' zero-point energies. For the deepest H's energy against the enthalpy of solution in the bulk, in 14 cases (H), rev-vdW-DF2 was off by a mean 0.11 eV (24% of their mean size), and by 21% in the changes between them, which met our mark. The first figure is 42% in RPBE, 52% in BEEF-vdW and 23% in r²SCAN+rVV10. For the face's state against the deepest, beside the enthalpy of segregation, in 15 cases (C, S, Si and H), rev-vdW-DF2 was off by a mean 0.29 eV (23% of their mean size), and by 56% in the changes between them, which missed our mark. The first figure is 25% in RPBE, 25% in BEEF-vdW and 30% in r²SCAN+rVV10. Those on a lattice site were off by 0.70 eV (50%) and 0.75 eV (79%), against measurements that we had marked beforehand as weak.", "In random samples, the differences between a case's states and tops moved by a mean 0.01 eV (1% of their mean size) and at most 0.10 eV, in 174 cases, with two more k-points each way in rev-vdW-DF2. Lone atoms' formation energies then moved by a mean 0.01 eV (1% of their mean size) and at most 0.14 eV, in 171 cases. The Bader charges' grid wasn't tested.", "Our DFT code, a second code with its own datasets, differed on the energies between states and tops by a mean 0.02 eV (1% of their mean size) and at most 0.14 eV, in 122 cases, and in r²SCAN+rVV10 by a mean 0.02 eV (1% of their mean size) and at most 0.15 eV, in 122 cases. It didn't repeat the formation energies.", "On lattice sites, a larger slab moved those differences in rev-vdW-DF2 by a mean 0.11 eV (13% of their mean size) and at most 0.53 eV, in 18 cases, and the formation energies by a mean 0.09 eV (5% of their mean size) and at most 0.59 eV, in 20 cases.", "Between the atoms, a larger slab moved those differences in rev-vdW-DF2 by a mean 0.08 eV (4% of their mean size) and at most 0.37 eV, in 9 cases, and the formation energies by a mean 0.05 eV (4% of their mean size) and at most 0.20 eV, in 9 cases.", "With three times the starts, on the same potential, 1 of 119 states and 1 of 15 tops were new or over 0.05 eV lower."], "sites": [{"site_under_the_outermost_atoms_Å": 0.0, "the_guest_lies": "in the site", "formation_energy_eV": {"rev-vdW-DF2": 0.26, "RPBE": 0.42, "BEEF-vdW": 0.37, "r²SCAN+rVV10": 0.28, "range": "0.16 eV, 48% of their mean size", "signs": "agree"}, "energy_over_that_at_4.2_Å_eV": {"rev-vdW-DF2": -0.15, "RPBE": -0.25, "BEEF-vdW": -0.25, "r²SCAN+rVV10": -0.27, "range": "0.12 eV, 52% of their mean size", "signs": "agree"}, "in_rev-vdW-DF2": {"move_off_the_site_Å": 0.74, "height_over_the_clean_face's_outermost_atoms_Å": -0.7, "nearest_neighbours_Å": {"Si": [2.11, 2.13, 2.48], "Ta": [2.35, 2.38]}, "bader_charge_e": -1.1, "largest_move_of_a_film_atom_Å": 0.1, "it_and_its_neighbours_Å": "B 0.00 0.00 -0.70; Si -0.20 2.01 -1.31; Si -1.34 -1.19 -1.85; Ta 2.22 0.78 -0.81; Ta 1.02 -2.09 -1.22; Si 1.00 0.05 -2.97"}}, {"site_under_the_outermost_atoms_Å": 0.4, "the_guest_lies": "beside or over the vacancy, rather than in it", "formation_energy_eV": {"rev-vdW-DF2": 0.0, "RPBE": 0.14, "BEEF-vdW": 0.11, "r²SCAN+rVV10": -0.03, "range": "0.17 eV, of values near zero", "signs": "too near zero to tell"}, "energy_over_that_at_4.2_Å_eV": {"rev-vdW-DF2": -0.41, "RPBE": -0.53, "BEEF-vdW": -0.5, "r²SCAN+rVV10": -0.58, "range": "0.17 eV, 34% of their mean size", "signs": "agree"}, "in_rev-vdW-DF2": {"move_off_the_site_Å": 0.93, "height_over_the_clean_face's_outermost_atoms_Å": -1.24, "nearest_neighbours_Å": {"Si": [2.06, 2.1, 2.29], "Ta": [2.29, 2.37]}, "bader_charge_e": -1.25, "largest_move_of_a_film_atom_Å": 0.17, "it_and_its_neighbours_Å": "B 0.00 0.00 -1.24; Si 1.49 -1.03 -2.22; Si 0.29 1.99 -1.83; Si -0.92 0.14 -3.33; Ta -1.00 -2.03 -1.60; Ta -2.14 1.00 -1.24"}}, {"site_under_the_outermost_atoms_Å": 1.9, "the_guest_lies": "beside or over the vacancy, rather than in it", "formation_energy_eV": {"rev-vdW-DF2": 0.28, "RPBE": 0.52, "BEEF-vdW": 0.5, "r²SCAN+rVV10": 0.39, "range": "0.24 eV, 57% of their mean size", "signs": "agree"}, "energy_over_that_at_4.2_Å_eV": {"rev-vdW-DF2": -0.12, "RPBE": -0.16, "BEEF-vdW": -0.11, "r²SCAN+rVV10": -0.16, "range": "0.05 eV, 36% of their mean size", "signs": "agree"}, "in_rev-vdW-DF2": {"move_off_the_site_Å": 0.87, "height_over_the_clean_face's_outermost_atoms_Å": -1.04, "nearest_neighbours_Å": {"Si": [2.05, 2.06], "Ta": [2.33, 2.4]}, "bader_charge_e": -1.21, "largest_move_of_a_film_atom_Å": 0.09, "it_and_its_neighbours_Å": "B 0.00 0.00 -1.04; Si 0.11 -1.94 -0.39; Si 1.27 1.25 -0.02; Ta -1.11 2.03 -0.78; Ta -2.26 -0.79 -1.20"}}, {"site_under_the_outermost_atoms_Å": 4.2, "the_guest_lies": "in the site", "formation_energy_eV": {"rev-vdW-DF2": 0.41, "RPBE": 0.67, "BEEF-vdW": 0.62, "r²SCAN+rVV10": 0.55, "range": "0.26 eV, 46% of their mean size", "signs": "agree"}, "in_rev-vdW-DF2": {"move_off_the_site_Å": 0.02, "height_over_the_clean_face's_outermost_atoms_Å": -4.15, "nearest_neighbours_Å": {"Ta": [2.44, 2.57, 2.7, 2.74, 2.76], "Si": [2.44, 2.49, 2.56, 2.79, 2.81]}, "bader_charge_e": -0.73, "largest_move_of_a_film_atom_Å": 0.15, "it_and_its_neighbours_Å": "B 0.00 0.00 -4.15; Ta -0.06 0.20 -1.72; Si 0.03 2.30 -3.33; Si 1.11 -1.81 -5.45; Si 2.22 0.99 -4.97; Ta -1.22 -0.84 -6.25; Ta 2.31 -1.11 -3.31; Ta -0.04 2.12 -5.89; Ta -2.40 -1.10 -3.34; Si -0.09 -2.23 -2.49; Si -2.47 1.03 -4.98"}}], "run_times": ["a search with the learned potential PET-MAD, 5 runs (76 atoms): 63 to 81 s each on 16 vCPUs (AMD EPYC, Intel Xeon).", "rev-vdW-DF2 single point on a slab in our DFT code, 5 runs (76 atoms): 30 to 82 s each on 16 vCPUs (AMD EPYC, Intel Xeon).", "r²SCAN+rVV10 single point on a slab in our DFT code, 5 runs (76 atoms): 83 to 575 s each on 16 vCPUs (AMD EPYC, Intel Xeon)."]}